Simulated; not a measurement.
{"formula": "CeRh2O5", "space_group": "Pnma", "property": "Bader charges", "method": {"name": "r²SCAN, with Bader's analysis of the density", "program": "our DFT code", "known_error": "In our tests on over 100 crystals, our DFT code's and VASP's mean charges of an element differed by 0.01 e in the median, and by about 0.3 e at most, in perchlorates, where our DFT code's match a calculation with all the electrons."}, "notes": ["Sites are numbered by element in the order of the structure's list, and are given only where an element's atoms differ by 0.05 e or more.", "A Bader charge is not an oxidation state: in a salt it's usually smaller, and in an alloy it also counts how the atoms share the space.", "Our own script averages the atoms' charges, and gives any maximum of the density on a bond between two like atoms of a non-metal or metalloid to those atoms."], "caution": "The crystal's structure or ground state is in some doubt; see the notes after the results.", "values": {"mean_charges_e": {"Ce": 2.35, "Rh": 1.4, "O": -1.03}, "charges_of_unlike_sites_e": {"O1": -1.08, "O2": -1.03, "O3": -1.01}, "mean_basin_volumes_Å3": {"Ce": 15.1, "Rh": 11.7, "O": 10.5}}, "structure": {"cell": {"a": 7.203, "b": 9.83, "c": 5.133}, "sites": [["Ce", "4c", 0.2367, 0.25, 0.2021], ["Rh", "8d", 0.0827, 0.5588, 0.2499], ["O", "4c", 0.3777, 0.25, 0.5829], ["O", "8d", 0.0167, 0.122, 0.4052], ["O", "8d", 0.1663, 0.0554, 0.9336]], "relaxed_in": "r²SCAN", "starting_structure": "a calculated one from the Materials Project"}, "ground_state": {"method": "r²SCAN", "program": "our DFT code", "energy_above_hull_meV_per_atom": 0, "magnetic_order": "none"}, "notes_on_the_results": {"notes": ["The remaining notes are on the crystal's structure and ground state.", "In our tests on compounds of Rh, Ir, Pd, Pt or Au with oxygen or a halogen, so narrow a gap in r²SCAN was typically 45 to 65% narrower than HSE06's, which may itself be too wide."]}, "run_times": {"this_property": ["Our DFT code, r²SCAN single point with Bader charges (32 atoms, 108 k-points): 38 s on 16 vCPUs (AMD EPYC)."]}}